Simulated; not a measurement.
{"formula": "Ti5BSb3", "space_group": "P6_3/mcm", "property": "plasma frequency and Fermi velocity", "method": {"name": "r²SCAN", "program": "The DFT code and BoltzTraP2 26.3.1", "known_error": "In our tests on 28 metals, its plasma frequencies missed the measured ones by 13% in the median and were mostly too high, most of all in the magnets Fe and FeSn, at 1.7 and 2.6 times the measured."}, "notes": ["BoltzTraP2 interpolated the bands from 1008 irreducible k-points. The sums over the Fermi surface are at 300 K, without spin–orbit coupling. The plasma frequency is Drude's, unscreened. All electrons are taken to have one mean free path λ, which isn't calculated. Correlations that make electrons heavier are left out."], "structure": {"cell": {"a": 8.037, "c": 5.403}, "sites": [["Ti", "4d", "1/3", "2/3", 0], ["Ti", "6g", 0.2293, 0, 0.25], ["B", "2b", 0, 0, 0], ["Sb", "6g", 0.6027, 0, 0.25]], "relaxed_in": "r²SCAN", "starting_structure": "a calculated one from the Alexandria database"}, "values": {"plasma_frequency_eV": 2.17, "rms_fermi_velocity_1e5_m_per_s": 2.93, "resistivity_times_mean_free_path_1e-16_ohm_m2": 31.9, "lowest_plasma_frequency_eV": 2.09, "highest_plasma_frequency_eV": 2.32, "resistivity_times_mean_free_path_along_best_axis_1e-16_ohm_m2": 27.7, "resistivity_times_mean_free_path_along_worst_axis_1e-16_ohm_m2": 34.5}, "ground_state": {"method": "r²SCAN", "program": "dft", "energy_above_hull_meV_per_atom": 2, "magnetic_order": "none"}, "notes_on_the_results": {"notes": ["The plasma frequency is 2.09 eV in the ab plane and 2.32 along c, with a root mean square of 2.17. On their own k-mesh, these sums have 0.35 states per eV and atom at the Fermi level.", "The resistivity times λ is 34.5 × 10⁻¹⁶ Ω m² in the ab plane and 27.7 along c, with a harmonic mean of 31.9."]}, "run_times": {"this_property": ["r²SCAN single point with band energies, 9 runs (18 atoms, 200 k-points): from 13 s (bands at 35 k-points) to 67 s (bands at 1,008 k-points) on 16 vCPUs (AMD EPYC), summing to 4.3 min.", "BoltzTraP2, band interpolation and Boltzmann transport, 5 runs (18 atoms): from 4 s (9 bands, 35 irreducible k-points) to 17 s (10 bands, 1,008 irreducible k-points) on 4 vCPUs (AMD EPYC), summing to 35 s.", "Together these used 72 vCPU-minutes."]}}